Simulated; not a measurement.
{"formula": "MgH4C4O6", "space_group": "I222", "property": "Bader charges", "method": {"name": "r²SCAN, with Bader's analysis of the density", "program": "our DFT code", "known_error": "In our tests on over 100 crystals, our DFT code's and VASP's mean charges of an element differed by 0.01 e in the median, and by about 0.3 e at most, in perchlorates, where our DFT code's match a calculation with all the electrons."}, "notes": ["Sites are numbered by element in the order of the structure's list, and are given only where an element's atoms differ by 0.05 e or more.", "A Bader charge is not an oxidation state: in a salt it's usually smaller, and in an alloy it also counts how the atoms share the space.", "Our own script averages the atoms' charges, and gives any maximum of the density on a bond between two like atoms of a non-metal or metalloid to those atoms.", "The remaining notes are on the crystal's structure and ground state.", "Another structure of this formula may hold other molecules, as an isomer does, and then isn't a form of the same compound.", "The gap in r²SCAN is typically 20 to 30% too narrow, by our tests."], "caution": "The crystal's structure or ground state is in some doubt; see the notes after the results.", "structure": {"cell": {"a": 5.014, "b": 9.224, "c": 11.443}, "sites": [["Mg", "4i", 0, 0, 0.2143], ["H", "8k", 0.1712, 0.3632, 0.0775], ["H", "8k", 0.13, 0.3402, 0.6188], ["C", "8k", 0.0478, 0.2673, 0.0639], ["C", "8k", 0.195, 0.2774, 0.8571], ["O", "8k", 0.192, 0.1372, 0.0895], ["O", "8k", 0.1977, 0.1014, 0.3466], ["O", "8k", 0.2194, 0.3392, 0.3117]], "relaxed_in": "r²SCAN", "starting_structure": "a measured one from the Crystallography Open Database"}, "values": {"mean_charges_e": {"Mg": 1.78, "H": 0.38, "C": 1.12, "O": -1.29}, "charges_of_unlike_sites_e": {"H1": 0.12, "H2": 0.63, "C1": 0.48, "C2": 1.75, "O1": -1.21, "O2": -1.33, "O3": -1.33}, "mean_basin_volumes_Å3": {"Mg": 4.7, "H": 3.6, "C": 5.2, "O": 15.3}}, "ground_state": {"method": "r²SCAN", "program": "our DFT code", "energy_above_hull_meV_per_atom": 146, "magnetic_order": "none"}, "notes_on_the_results": {"notes": ["The remaining notes are on the crystal's structure and ground state.", "Its volume ends 7% smaller than in the measured structure from which it began, which is beyond the usual error.", "Another structure of this formula, a measured one (COD 4504376) in space group C2/c, lies 9 meV per atom below the crystal."]}, "run_times": {"this_property": ["Our DFT code, r²SCAN single point with Bader charges (30 atoms, 160 k-points): 15 s on 16 vCPUs (AMD EPYC)."]}}